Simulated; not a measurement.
{"formula": "SrNiScSe3", "space_group": "Cmcm", "property": "altermagnetism and spin splitting", "method": {"name": "r²SCAN", "program": "dft", "known_error": "Its classing of a given order agreed with a second analysis for all 137 antiferromagnets in our tests, so it is as sure as the calculated order and structure."}, "notes": ["The remaining notes are on the crystal's structure and ground state.", "Without a U, r²SCAN can turn an insulating sulfide or selenide with moments into a metal, as r²SCAN did GaV₄S₈ in our tests, though most such metals had no gap in HSE06 either.", "r²SCAN can give a metal moments that are too large, or that the real one lacks, and can choose the wrong order."], "caution": "The crystal's structure or ground state is in some doubt; see the notes after the results.", "structure": {"cell": {"a": 3.968, "b": 13.464, "c": 10.091}, "sites": [["Sr", "4c", 0, 0.2484, 0.25], ["Ni", "4c", 0, 0.5249, 0.25], ["Sc", "4a", 0, 0, 0], ["Se", "4c", 0, 0.9246, 0.25], ["Se", "8f", 0, 0.3672, 0.5612]], "relaxed_in": "r²SCAN", "starting_structure": "a calculated one from the Alexandria database"}, "values": {"is_altermagnet": false, "largest_spin_moment_within_a_sphere_μB": 0.83}, "ground_state": {"method": "r²SCAN", "program": "dft", "energy_above_hull_meV_per_atom": 65, "magnetic_order": "antiferromagnetic"}, "notes_on_the_results": {"notes": ["In the calculated order, spins are parallel out to 3.97 Å, and opposed in half of the Ni–Ni pairs at 5.09 Å and in half at 6.45 Å. The real crystal's pattern can be another.", "It isn't an altermagnet, since a translation takes one spin's atoms to the other's, which makes the two spins' bands the same at every k-point. None of the orders that were searched is one.", "The remaining notes are on the crystal's structure and ground state.", "In its magnetic order, a distortion strains the crystal by up to 1.3% and shifts atoms by up to 0.09 Å, which is averaged out in the structure that is given."]}}